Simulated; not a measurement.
{"material": "amorphous SiO₂/largely crystalline HfO₂ with an oxide layer of 75% Ti and 25% Pr", "family": "dipole layers between amorphous silica and largely crystalline hafnia", "design": {"dopant": "Ti", "codopant": "Pr", "share": 25}, "added_cations_1e14_per_cm2": {"Pr": 1.81, "Ti": 5.44}, "method": "Learned potentials made this structure. NEP89 quenched the two films, and PET-MAD relaxed them, and then, with every mass set to 25 u, melted the middle of the stack at 5000 K, held it at 3200 K for 4.5 ps, cooled it to 1400 K in 9 ps and then to 100 K, and relaxed it. r²SCAN in our DFT code at 500 eV (PAW, Γ point, dipole correction) then relaxed it for up to 12 steps, towards 0.12 eV/Å. Atoms tagged 0 stayed where the potentials put them, and those tagged 2 moved as one body. The undoped stacks' and crystalline oxides' values were calculated beforehand in our DFT code, with the same PAW files. A threshold shift is the vacuum step of a blank, which is the same stack with a layer of HfO₂, less this stack's. The learned potential is poor for open 4f shells, so it melted La in place of Pr, and only the DFT relaxation tells the two apart. There Pr is trivalent, with its 4f electrons held in the core, so their levels are left out of the gap.", "check_against_measurements": "This method missed its check: for six elements, differences between mean shifts were 0.32 V off, where 0.25 was allowed and predicting no change gives 0.44. That supports a large change's direction, and not its size. The other quantities are unchecked. No measured shift was compared for Pr. Measured with Ti alone, in other stacks: about +0.25 V for 1 nm of its oxide (Maeng et al., Applied Physics Letters 96, 082905, 2010).", "limits": "There is no silicon channel, gate metal or fixed charge, and the layer was put at the interface by hand. The potentials have no explicit long-range electrostatics. PET-MAD's energies favour large dipoles more than r²SCAN's do, so it probably exaggerates differences between layers. The slab's free faces can set its gap. The melt's height is fixed by an assumed volume for each oxide, which the added thickness mostly repeats.", "note": "This is one small glass. Its step scatters from glass to glass by 0.6 to 1.2 V, depending on the layer, so only the mean of many is a prediction. A state's shares are as our DFT code divides it among the atoms, and another division would give other shares.", "caution": "Some of these results are doubtful; see the notes after them.", "zero_of_the_shifts": "The blank only adds HfO₂ to HfO₂, which should shift nothing, yet its vacuum step lies 0.26 ± 0.05 V from that of the stack with no layer, for an unknown cause. So the zero of these shifts is unsure by about that much, and those from the blank were mostly more negative than the measured ones. This layer's mean shift is negative from the blank and positive from the stack with no layer, so the calculation doesn't show which way it moves a threshold.", "threshold_shift_of_all_cells_V": {"mean": -0.144, "standard_error": 0.068, "cells": 127, "mean_from_the_stack_with_no_layer": 0.122}, "r2SCAN": {"vacuum_step_hafnia_less_silica_eV": 0.296, "slab_gap_eV": 2.468, "highest_filled_state_shares": {"Si": 0.0, "O": 0.94, "Hf": 0.06, "Pr": 0.0, "Ti": 0.0}, "lowest_empty_state_shares": {"Si": 0.01, "O": 0.2, "Hf": 0.01, "Pr": 0.0, "Ti": 0.78}, "threshold_shift_V": -1.456, "largest_force_left_eV_per_angstrom": 0.089, "dopants": {"Pr": {"effective_coordination_number": 5.69, "oxygen_bond_angstrom": 2.419, "share_of_its_oxygens_on_Si": 0.33, "share_of_its_oxygens_on_Hf": 0.75}, "Ti": {"effective_coordination_number": 4.07, "oxygen_bond_angstrom": 1.843, "share_of_its_oxygens_on_Si": 0.42, "share_of_its_oxygens_on_Hf": 0.58}}, "Si_O_Si_bridges": 42, "oxygens_on_one_Si": 12, "O_O_bonds": 0}, "structure_from_the_learned_potentials": {"cell_angstrom": [10.5, 10.5, 29.0], "elements": "Si Si O O Si O Si O Si Si O O O O O O Si O O Si O O Si O O O O O Si O O O O Si O O Si Si O O Si O Si Si O O Si Si O O O O O O Si O O O O O O O Si O O Si O Si Si O O Si O O O O O O Hf O Hf O O O Hf O O O O O O O Hf O O Hf O O O Hf O Hf Hf Hf Hf O Hf O Hf Hf O Hf O O O O O Hf O O Hf Hf O O Hf Hf O O O O O O O O O Hf Hf O O O Hf O Hf Hf Pr O O O O Ti Ti Ti O Ti Ti O O O Ti O O O Pr O O O O", "tags": "01010000111000011101111001001111111001100001110001010110001110011110111022211112211121111122122211112122122121122121211221212111121112221121111211111111111111111111111", "positions_angstrom": [[4.026, 0.804, 5.988], [5.544, 5.003, 16.024], [7.85, 9.579, 5.142], [7.837, 6.368, 9.827], [6.425, 9.243, 5.9], [7.815, 1.216, 8.356], [9.622, 6.257, 5.817], [5.628, 2.714, 8.635], [4.254, 7.724, 11.853], [2.789, 2.498, 10.518], [1.403, 5.628, 11.448], [0.784, 2.546, 5.297], [5.471, 4.987, 5.348], [0.204, 5.222, 5.117], [9.85, 6.064, 7.436], [3.28, 7.397, 10.578], [7.214, 2.562, 9.08], [1.593, 10.076, 9.468], [6.724, 6.075, 7.409], [7.113, 5.379, 8.769], [10.475, 4.424, 9.618], [3.661, 3.8, 10.143], [0.544, 4.275, 11.147], [9.876, 7.841, 5.47], [8.093, 5.905, 5.308], [4.11, 9.331, 12.189], [2.8, 4.302, 5.236], [1.184, 4.244, 7.31], [7.257, 6.842, 11.265], [7.442, 2.693, 10.692], [1.505, 6.384, 8.916], [2.298, 1.997, 9.069], [5.913, 3.587, 15.322], [4.7, 4.009, 8.931], [5.703, 5.12, 9.546], [3.598, 0.368, 7.521], [8.024, 10.09, 8.265], [1.772, 6.857, 10.441], [5.796, 7.492, 11.343], [4.524, 2.376, 5.832], [1.084, 0.961, 5.6], [5.212, 10.276, 5.516], [9.383, 9.387, 5.712], [8.344, 9.583, 11.332], [9.625, 6.242, 14.979], [3.597, 1.327, 11.288], [1.238, 4.073, 5.698], [2.177, 0.593, 8.31], [4.113, 4.438, 7.489], [5.775, 1.451, 13.636], [6.049, 7.687, 5.501], [3.83, 6.744, 13.036], [2.629, 0.649, 5.12], [7.925, 9.55, 9.784], [6.687, 0.142, 13.921], [6.734, 9.429, 7.502], [9.28, 9.691, 7.317], [1.032, 0.646, 7.188], [7.868, 3.963, 8.486], [1.492, 2.971, 11.358], [0.751, 8.06, 10.838], [10.432, 10.447, 5.019], [4.257, 4.004, 5.932], [7.413, 10.271, 12.442], [7.575, 5.73, 12.406], [0.862, 9.66, 10.86], [9.86, 10.214, 11.308], [0.467, 5.274, 8.33], [3.248, 0.19, 12.416], [8.357, 7.986, 11.761], [1.672, 10.27, 12.127], [6.55, 6.152, 5.815], [5.541, 9.805, 23.169], [8.006, 8.386, 21.827], [2.991, 9.928, 23.282], [3.905, 5.257, 15.952], [1.394, 4.726, 14.372], [0.207, 1.322, 21.225], [10.411, 4.436, 15.73], [0.014, 9.956, 23.325], [9.842, 1.382, 22.972], [1.767, 8.397, 17.519], [0.246, 8.11, 21.263], [6.843, 6.154, 19.698], [9.609, 4.719, 22.84], [9.814, 2.549, 15.181], [6.806, 10.238, 19.502], [0.893, 3.581, 17.225], [3.716, 2.15, 16.089], [9.663, 8.533, 17.198], [3.102, 6.586, 23.21], [8.03, 4.534, 21.656], [5.856, 1.561, 18.99], [0.606, 3.045, 23.119], [8.475, 6.411, 23.3], [6.762, 9.99, 21.599], [9.794, 4.048, 12.108], [9.252, 0.759, 17.92], [5.391, 4.972, 21.249], [2.86, 6.676, 17.372], [5.57, 1.33, 21.364], [5.334, 8.637, 18.833], [4.246, 8.268, 22.721], [1.935, 3.041, 21.593], [0.262, 1.379, 19.064], [2.758, 8.295, 21.306], [1.647, 9.992, 21.676], [9.004, 9.028, 19.56], [4.297, 1.082, 22.973], [2.74, 2.854, 17.705], [1.554, 6.625, 19.518], [9.668, 8.061, 22.877], [0.415, 6.471, 23.181], [5.416, 8.45, 20.946], [2.836, 4.833, 21.366], [6.701, 3.319, 19.554], [5.823, 1.772, 23.981], [4.931, 4.894, 19.308], [1.598, 2.951, 19.586], [8.693, 2.991, 23.681], [6.972, 6.36, 21.783], [0.611, 4.813, 18.968], [8.081, 0.901, 22.252], [4.284, 2.84, 19.008], [4.365, 4.969, 22.875], [8.03, 4.659, 18.749], [4.282, 6.869, 18.927], [4.456, 8.102, 16.731], [0.358, 4.803, 21.19], [3.522, 3.046, 23.044], [0.999, 9.983, 19.673], [9.571, 3.377, 19.165], [4.456, 10.353, 18.445], [5.594, 6.798, 23.157], [2.776, 1.177, 21.452], [1.729, 6.496, 21.612], [7.747, 2.532, 15.735], [0.798, 6.038, 17.015], [6.054, 4.324, 23.661], [3.83, 3.905, 13.604], [0.471, 7.885, 15.745], [8.471, 4.19, 16.722], [0.244, 8.129, 19.005], [6.883, 2.839, 22.742], [10.319, 0.541, 14.092], [9.511, 6.07, 19.0], [6.86, 8.601, 17.398], [5.992, 4.92, 17.572], [2.947, 4.838, 18.346], [8.382, 9.676, 18.103], [4.408, 2.456, 14.403], [2.956, 5.57, 14.256], [2.319, 7.126, 15.249], [8.795, 7.27, 13.735], [7.983, 3.82, 12.136], [3.204, 0.872, 13.868], [6.707, 1.649, 17.216], [5.646, 9.636, 14.709], [6.108, 8.117, 15.763], [7.966, 0.578, 14.847], [1.058, 9.853, 15.398], [7.644, 8.205, 14.598], [3.132, 10.192, 16.355], [1.769, 1.105, 17.741], [7.788, 3.134, 13.645], [6.168, 6.312, 15.337], [10.124, 8.475, 13.842]]}, "structure_after_r2SCAN": {"cell_angstrom": [10.5, 10.5, 29.0], "elements": "Si Si O O Si O Si O Si Si O O O O O O Si O O Si O O Si O O O O O Si O O O O Si O O Si Si O O Si O Si Si O O Si Si O O O O O O Si O O O O O O O Si O O Si O Si Si O O Si O O O O O O Hf O Hf O O O Hf O O O O O O O Hf O O Hf O O O Hf O Hf Hf Hf Hf O Hf O Hf Hf O Hf O O O O O Hf O O Hf Hf O O Hf Hf O O O O O O O O O Hf Hf O O O Hf O Hf Hf Pr O O O O Ti Ti Ti O Ti Ti O O O Ti O O O Pr O O O O", "tags": "01010000111000011101111001001111111001100001110001010110001110011110111022211112211121111122122211112122122121122121211221212111121112221121111211111111111111111111111", "positions_angstrom": [[4.026, 0.804, 5.988], [5.977, 4.858, 15.903], [7.85, 9.579, 5.142], [7.978, 6.265, 9.775], [6.425, 9.243, 5.9], [7.815, 1.216, 8.356], [9.622, 6.257, 5.817], [5.628, 2.714, 8.635], [4.47, 7.67, 11.68], [2.849, 2.474, 10.5], [1.645, 5.578, 11.348], [0.784, 2.546, 5.297], [5.471, 4.987, 5.348], [0.204, 5.222, 5.117], [9.85, 6.064, 7.436], [3.493, 7.332, 10.401], [7.227, 2.565, 9.055], [1.679, 10.024, 9.432], [6.724, 6.075, 7.409], [7.159, 5.345, 8.737], [10.541, 4.418, 9.63], [3.682, 3.801, 10.124], [0.684, 4.289, 11.14], [9.876, 7.841, 5.47], [8.093, 5.905, 5.308], [4.276, 9.27, 12.024], [2.8, 4.302, 5.236], [1.184, 4.244, 7.31], [7.439, 6.77, 11.221], [7.545, 2.713, 10.64], [1.547, 6.385, 8.845], [2.287, 1.994, 9.067], [6.324, 3.427, 15.225], [4.726, 4.021, 8.926], [5.755, 5.11, 9.531], [3.598, 0.368, 7.521], [8.024, 10.09, 8.265], [1.969, 6.814, 10.348], [6.029, 7.52, 11.204], [4.524, 2.376, 5.832], [1.084, 0.961, 5.6], [5.212, 10.276, 5.516], [9.383, 9.387, 5.712], [8.536, 9.449, 11.275], [10.013, 6.114, 14.894], [3.722, 1.302, 11.191], [1.238, 4.073, 5.698], [2.177, 0.593, 8.31], [4.113, 4.438, 7.489], [6.126, 1.315, 13.537], [6.049, 7.687, 5.501], [4.117, 6.64, 12.834], [2.629, 0.649, 5.12], [8.06, 9.489, 9.748], [7.01, -0.001, 13.858], [6.734, 9.429, 7.502], [9.28, 9.691, 7.317], [1.032, 0.646, 7.188], [7.875, 3.929, 8.383], [1.556, 2.929, 11.361], [0.986, 8.005, 10.852], [10.432, 10.447, 5.019], [4.257, 4.004, 5.932], [7.567, 10.089, 12.349], [7.642, 5.65, 12.359], [1.028, 9.598, 10.85], [10.028, 10.124, 11.289], [0.467, 5.274, 8.33], [3.459, 0.137, 12.319], [8.627, 7.848, 11.661], [1.853, 10.258, 12.083], [6.55, 6.152, 5.815], [6.111, 9.585, 23.008], [8.576, 8.166, 21.665], [3.561, 9.709, 23.121], [4.345, 5.107, 15.819], [1.782, 4.642, 14.196], [0.767, 1.106, 21.067], [10.859, 4.283, 15.605], [0.584, 9.737, 23.164], [10.412, 1.162, 22.811], [2.238, 8.215, 17.383], [0.806, 7.885, 21.1], [7.378, 5.96, 19.548], [10.18, 4.5, 22.678], [10.227, 2.42, 15.001], [7.325, 10.036, 19.333], [1.421, 3.398, 17.023], [4.216, 1.918, 15.994], [10.134, 8.326, 17.084], [3.672, 6.366, 23.049], [8.601, 4.314, 21.494], [6.352, 1.366, 18.88], [1.176, 2.825, 22.958], [9.045, 6.192, 23.139], [7.332, 9.77, 21.438], [9.949, 4.227, 12.132], [9.787, 0.574, 17.708], [5.967, 4.744, 21.093], [3.339, 6.489, 17.283], [6.14, 1.11, 21.202], [5.829, 8.46, 18.698], [4.816, 8.049, 22.559], [2.506, 2.821, 21.432], [0.786, 1.133, 18.916], [3.328, 8.076, 21.145], [2.217, 9.772, 21.515], [9.572, 8.961, 19.444], [4.868, 0.862, 22.812], [3.236, 2.648, 17.582], [2.094, 6.431, 19.342], [10.238, 7.841, 22.716], [0.985, 6.252, 23.02], [5.971, 8.252, 20.786], [3.406, 4.614, 21.204], [7.221, 3.118, 19.399], [6.393, 1.553, 23.82], [5.418, 4.703, 19.179], [2.102, 2.72, 19.422], [9.263, 2.772, 23.52], [7.542, 6.141, 21.621], [1.122, 4.603, 18.827], [8.651, 0.682, 22.09], [4.786, 2.64, 18.887], [4.935, 4.75, 22.713], [8.544, 4.471, 18.627], [4.793, 6.672, 18.808], [4.926, 7.927, 16.64], [0.928, 4.588, 21.026], [4.092, 2.826, 22.882], [1.58, 9.764, 19.527], [10.091, 3.18, 18.989], [4.956, 10.174, 18.311], [6.164, 6.578, 22.996], [3.346, 0.958, 21.29], [2.299, 6.276, 21.451], [8.175, 2.396, 15.624], [1.271, 5.856, 16.865], [6.624, 4.105, 23.5], [4.228, 3.782, 13.503], [0.936, 7.706, 15.624], [8.941, 4.037, 16.587], [0.752, 7.934, 18.877], [7.453, 2.619, 22.58], [10.697, 0.361, 14.041], [10.039, 5.88, 18.88], [7.353, 8.415, 17.261], [6.453, 4.76, 17.44], [3.442, 4.632, 18.21], [8.895, 9.513, 17.964], [4.806, 2.328, 14.312], [3.36, 5.449, 14.121], [2.798, 6.987, 15.13], [9.189, 7.137, 13.652], [8.159, 3.8, 12.081], [3.524, 0.77, 13.78], [7.188, 1.468, 17.086], [5.981, 9.515, 14.679], [6.548, 7.955, 15.666], [8.346, 0.442, 14.686], [1.51, 9.648, 15.286], [8.032, 8.143, 14.45], [3.609, 9.985, 16.215], [2.266, 0.898, 17.586], [8.104, 3.004, 13.539], [6.622, 6.157, 15.204], [10.511, 8.325, 13.718]]}, "notes_on_the_results": {"known_limit": "Where our DFT code holds a lanthanide's 4f shell in the core, it uses pslibrary's PAW files with an added f projector. That projector was set by agreement with VASP, so a repeat in VASP isn't wholly independent. "}, "run_times": ["melt and quench of 2 cells with the learned potential PET-MAD, 64 runs (167 atoms): 2,218 to 6,392 s each on 4 vCPUs (AMD EPYC, Intel Xeon).", "r²SCAN relaxation in our DFT code, 128 runs (167 atoms): 130 to 1,013 s each on 16 vCPUs (AMD EPYC, Intel Xeon).", "HSE06 single point in our DFT code, 4 runs (167 atoms): 500 to 757 s each on 16 vCPUs (AMD EPYC)."]}